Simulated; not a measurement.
{"formula": "K2U3TaO12", "space_group": "C2/m", "property": "Bader charges", "method": {"name": "r²SCAN+U (U = 1 eV on uranium), with Bader's analysis of the density", "program": "our DFT code", "known_error": "In our tests on over 100 crystals, our DFT code's and VASP's mean charges of an element differed by 0.01 e in the median, and by about 0.3 e at most, in perchlorates, where our DFT code's match a calculation with all the electrons."}, "notes": ["Sites are numbered by element in the order of the structure's list, and are given only where an element's atoms differ by 0.05 e or more.", "A Bader charge is not an oxidation state: in a salt it's usually smaller, and in an alloy it also counts how the atoms share the space.", "Our own script averages the atoms' charges, and gives any maximum of the density on a bond between two like atoms of a non-metal or metalloid to those atoms.", "The values leave out spin–orbit coupling.", "The remaining notes are on the crystal's structure and ground state.", "The ground state's moments on uranium are the spins alone, without the orbital moments that spin–orbit coupling brings. The real moments on uranium, and their order, may be quite different, or they may vanish.", "In our tests on UO₂, CeO₂ and CeF₃, the gap in r²SCAN+U was about 1 to 3 eV too narrow (against the measured gaps in Chen and Kaltsoyannis, J. Phys. Chem. C 126, 11426, 2022; Lukens et al., Chemical Science, 2023; and Itoh et al., Journal of Luminescence, 2009).", "With spin–orbit coupling a gap in r²SCAN+U is usually too narrow, so it needn't be nearer the real one than the gap without.", "r²SCAN+U can choose the wrong magnetic order, or give one to a crystal that really has none.", "With a U, an order of the f orbitals can distort a crystal far more than it really does."], "caution": "The crystal's structure or ground state is in some doubt; see the notes after the results.", "structure": {"cell": {"a": 13.187, "b": 7.962, "c": 7.661, "beta": 123.57}, "sites": [["K", "4i", 0.3141, 0, 0.9706], ["U", "2a", 0, 0, 0], ["U", "4f", 0.25, 0.25, 0.5], ["Ta", "2c", 0, 0, 0.5], ["O", "4i", 0.0619, 0, 0.8017], ["O", "4i", 0.3139, 0, 0.5713], ["O", "8j", 0.1229, 0.1744, 0.5618], ["O", "8j", 0.1335, 0.1957, 0.1866]], "relaxed_in": "r²SCAN+U (U = 1 eV on uranium)", "starting_structure": "a calculated one from the Alexandria database"}, "values": {"mean_charges_e": {"K": 0.91, "U": 3.01, "Ta": 3.06, "O": -1.16}, "charges_of_unlike_sites_e": {"U1": 2.9, "U2": 3.07, "O1": -1.22, "O2": -1.12, "O3": -1.17, "O4": -1.15}, "mean_basin_volumes_Å3": {"K": 22.1, "U": 14.8, "Ta": 9.0, "O": 16.9}}, "ground_state": {"method": "r²SCAN+U", "program": "our DFT code", "energy_above_hull_meV_per_atom": 73, "magnetic_order": "antiferromagnetic", "kind_of_order_is_decided_in_this_method": false}, "notes_on_the_results": {"notes": ["The basins leave out 10% of the cell, where the density is under 0.001 electrons per bohr³.", "The remaining notes are on the crystal's structure and ground state.", "The crystal's relaxation began in space group R-3m with 18 atoms in the primitive cell, and didn't keep that symmetry.", "The magnetic order is undecided, since the lowest states are too close to rank with confidence. The spins lie 7.7 Å or more apart and hardly couple, so they would be paramagnetic at all but the lowest temperatures.", "The ground state's band edges weren't searched for again with spin–orbit coupling, so its gap with that may be too wide."]}, "run_times": {"this_property": ["Our DFT code, r²SCAN+U single point with Bader charges (36 atoms, 64 k-points, spin-polarised): 4.2 min on 16 vCPUs (Intel Xeon)."]}}